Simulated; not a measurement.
{"material": "amorphous Ga₇₈Zn₂₂ oxide", "family": "amorphous oxide semiconductors", "design": {"base": "Ga", "second": "Zn", "second_percent": 22, "third": null, "third_percent": 0, "fourth": null, "fourth_percent": 0}, "nominal_atomic_percent": {"Ga": 32.64, "O": 58.16, "Zn": 9.21}, "method": "One cell of this glass, which learned potentials quenched from the melt and DFT then relaxed. One cell's values scatter about the glass's. Springs kept the hot anions from pairing. So fast a quench leaves more disorder than a real glass has, and the composition may really crystallise or unmix. VASP then calculated the cells in r²SCAN+rVV10 at one k-point, without spin. A cell counts as relaxed if no force is over 0.15 eV/Å. A learned potential proposes how the ions follow a strain or a field, and directions in which it slides are pinned. That can leave one cell's modulus a fifth too high. The moduli are Voigt's averages, an upper bound. Neighbours are counted within 1.32 times the cation's usual distance to its three nearest anions, and their means are over the cations. The mean bond length averages each kind of bond's median. The formation energy is from the elements' crystals and molecules, whose runs had their own cutoff and k-meshes, with no correction. The electrons' responses are plain r²SCAN's. The spectrum is of independent electrons on a finer mesh, with the empty bands raised by HSE06's shift. Tauc's line is fitted where α is 30,000 to 200,000 per cm, and no gap is given where it ends well below the cells' lowest transitions. The index is at 633 nm, from ε∞ in a finite field, with that spectrum's dispersion.", "check_against_measurements": {"summary": "Against measurements on dense films and bulk glasses of oxides and oxynitrides, this method's mean error, and its root-mean-square error in a change, were: density 1% low and 5% (45 cases); Young's modulus 18% low and 21% (29 cases); index 1% high and 3% (34 cases); dielectric constant κ 3% low and 37% (76 cases); Tauc gap 13% low and 23% (31 cases, and 1 with no value). Over amorphous materials of all sorts, they were 1% high and 2% for 50 bond lengths, and 1% high and 13% for 53 coordination numbers. No formation energy or thermal conductivity was compared.", "properties": {"density": {"bar": "met", "least_change_taken_as_resolved": "12%"}, "Young's modulus": {"bar": "missed, with an error in a change of 21% (23% among films), against a bar of 11% and 64% for predicting no change", "least_change_taken_as_resolved": "26%"}, "refractive index": {"bar": "missed, with an error in a change of 4.1% among films, against a bar of 3.5% and 19% for predicting no change", "least_change_taken_as_resolved": "7%"}, "dielectric constant κ": {"bar": "missed, with an error in a change of 37% (45% among films), against a bar of 15% and 90% for predicting no change", "least_change_taken_as_resolved": "57%"}, "mean bond length": {"bar": "missed, with an error in a change of 2.7% among films, against a bar of 2% and 22% for predicting no change", "least_change_taken_as_resolved": "4%"}, "mean coordination number": {"bar": "missed, with an error in a change of 13% (15% among films), against a bar of 10% and 69% for predicting no change", "least_change_taken_as_resolved": "17%"}}}, "atoms_in_the_cell": {"Ga": 32, "O": 57, "Zn": 9}, "density_g_per_cm3": 5.323, "youngs_modulus_gpa": 102.556, "mean_coordination": 4.61, "mean_bond_length_angstrom": 1.926, "formation_energy_ev_per_atom": -1.908, "static_dielectric_constant": 14.536, "refractive_index": 1.918, "bulk_modulus_gpa": 91.876, "shear_modulus_gpa": 39.026, "electronic_dielectric_constant": 3.557, "hse06_gap_between_levels_at_gamma_ev": 3.276, "failures": [], "structure_from_the_learned_potential": {"cubic_cell_side_angstrom": 10.623, "positions_angstrom": {"Ga": [[3.119, 8.139, 8.478], [4.678, 4.619, 2.349], [9.605, 6.568, 4.922], [0.817, 7.884, 2.637], [0.5, 10.435, 0.312], [5.051, 9.715, 6.837], [0.606, 0.84, 4.988], [10.447, 3.697, 5.689], [4.682, 5.494, 6.594], [6.509, 7.23, 1.498], [1.756, 8.876, 5.981], [0.086, 4.462, 2.683], [1.359, 5.413, 0.254], [2.137, 0.547, 8.029], [2.793, 3.469, 4.664], [5.556, 1.968, 3.777], [0.379, 2.736, 0.058], [8.165, 3.08, 10.21], [6.479, 0.666, 1.068], [10.264, 7.549, 8.258], [3.654, 7.733, 1.045], [4.939, 9.686, 10.065], [4.637, 2.302, 6.632], [2.43, 3.819, 8.025], [4.558, 5.336, 10.096], [9.022, 1.54, 2.441], [8.348, 9.054, 9.985], [6.448, 9.976, 3.721], [7.131, 6.524, 8.5], [7.664, 4.618, 3.251], [6.395, 7.19, 4.98], [9.855, 0.708, 8.267]], "O": [[3.0, 6.243, 0.023], [3.101, 4.63, 3.315], [1.207, 8.449, 7.798], [10.473, 1.343, 1.227], [8.814, 3.109, 6.128], [0.306, 6.179, 1.777], [4.872, 6.184, 4.835], [9.976, 7.937, 3.777], [4.863, 6.421, 2.01], [4.038, 2.101, 4.838], [4.912, 0.856, 10.54], [6.025, 3.692, 3.305], [3.029, 2.09, 7.595], [8.183, 4.993, 8.537], [0.043, 6.39, 9.686], [0.702, 4.303, 7.216], [9.13, 3.469, 3.014], [9.694, 2.252, 9.26], [1.935, 7.28, 5.138], [7.57, 5.667, 1.77], [0.128, 9.157, 1.516], [7.875, 5.904, 4.655], [6.017, 6.439, 9.981], [5.081, 8.797, 8.431], [4.166, 4.155, 8.734], [8.43, 7.89, 8.561], [5.36, 0.529, 2.612], [8.37, 0.326, 7.315], [5.743, 9.022, 5.321], [3.111, 9.785, 7.093], [6.793, 2.7, 9.053], [5.666, 3.796, 6.479], [6.72, 0.949, 4.74], [1.13, 2.637, 4.808], [9.606, 0.942, 4.168], [5.312, 8.678, 0.971], [1.52, 10.003, 4.613], [2.613, 7.868, 2.536], [1.519, 0.829, 9.75], [8.228, 7.919, 0.79], [5.436, 0.81, 7.296], [3.307, 6.54, 7.628], [0.087, 5.094, 4.451], [6.911, 8.169, 3.308], [3.113, 8.906, 10.171], [7.636, 2.136, 1.118], [3.051, 4.445, 6.225], [10.152, 6.658, 6.646], [9.931, 9.916, 9.55], [7.89, 10.539, 2.327], [1.23, 3.798, 1.44], [7.016, 10.279, 10.067], [0.581, 0.705, 6.974], [6.258, 6.568, 6.9], [4.767, 3.93, 0.678], [9.517, 4.171, 0.192], [1.433, 3.941, 9.612]], "Zn": [[8.854, 8.867, 2.475], [9.168, 6.111, 0.639], [10.082, 4.659, 8.705], [1.603, 6.032, 6.538], [4.899, 2.621, 9.843], [6.955, 0.851, 8.482], [8.342, 1.277, 5.638], [3.306, 6.658, 3.898], [7.391, 3.79, 7.277]]}}, "structure_relaxed_by_dft": {"cubic_cell_side_angstrom": 10.519, "positions_angstrom": {"Ga": [[2.672, 7.943, 8.799], [4.601, 4.448, 2.172], [9.478, 6.481, 4.911], [0.996, 8.343, 3.334], [0.822, 10.127, 0.346], [4.928, 9.427, 6.875], [0.666, 0.737, 4.918], [10.341, 3.503, 5.592], [4.689, 5.297, 6.542], [6.386, 7.128, 1.433], [2.017, 8.566, 6.099], [0.166, 4.399, 2.649], [1.292, 5.436, 0.247], [2.245, 0.649, 7.836], [2.793, 3.351, 4.595], [5.498, 1.877, 3.789], [0.46, 2.667, 0.006], [8.1, 3.126, 10.05], [6.419, 0.702, 1.093], [10.138, 7.689, 8.177], [3.45, 7.84, 1.107], [4.887, 9.71, 9.996], [4.766, 2.059, 6.58], [2.464, 3.882, 7.913], [4.537, 5.504, 10.013], [9.046, 1.462, 2.348], [8.259, 8.98, 9.946], [6.358, 9.788, 3.699], [7.117, 6.446, 8.404], [7.602, 4.477, 3.223], [6.305, 7.045, 4.917], [10.037, 0.658, 8.321]], "O": [[2.893, 6.51, 10.257], [3.081, 4.476, 3.217], [1.1, 8.773, 7.801], [10.502, 1.241, 1.163], [8.689, 2.931, 5.957], [0.303, 6.076, 1.767], [4.801, 6.007, 4.772], [9.729, 7.947, 3.897], [4.686, 6.239, 1.712], [3.971, 1.942, 4.869], [4.783, 0.92, 0.028], [5.937, 3.549, 3.157], [3.36, 2.187, 7.883], [8.106, 4.891, 8.415], [0.147, 6.458, 9.493], [0.671, 4.146, 7.121], [9.097, 3.368, 2.966], [9.584, 2.254, 9.158], [1.69, 7.175, 4.867], [7.408, 5.533, 1.759], [0.282, 9.143, 1.799], [7.767, 5.744, 4.654], [6.092, 6.469, 9.937], [4.542, 8.662, 8.544], [4.13, 4.766, 8.347], [8.285, 7.894, 8.448], [5.269, 0.458, 2.618], [8.562, 0.172, 7.316], [5.739, 8.841, 5.365], [3.146, 10.0, 6.696], [6.692, 2.656, 8.906], [5.664, 3.618, 6.316], [6.648, 0.853, 4.774], [1.135, 2.537, 4.604], [9.568, 0.773, 4.077], [5.14, 8.613, 0.933], [1.48, 9.688, 4.629], [2.676, 7.875, 2.689], [1.352, 0.893, 9.452], [8.146, 7.827, 0.83], [5.505, 0.591, 7.365], [2.879, 7.038, 7.177], [0.07, 4.995, 4.457], [6.687, 7.988, 3.226], [2.551, 9.09, 10.37], [7.617, 2.126, 1.056], [2.969, 4.426, 6.098], [10.048, 6.63, 6.652], [9.915, 9.704, 9.614], [7.794, 10.41, 2.293], [1.3, 3.708, 1.393], [6.875, 10.168, 9.96], [0.7, 0.98, 6.824], [6.134, 6.512, 6.867], [4.507, 3.895, 0.418], [9.468, 4.224, 0.123], [1.527, 3.986, 9.504]], "Zn": [[8.906, 8.806, 2.4], [9.082, 6.06, 0.783], [10.03, 4.727, 8.597], [1.43, 5.887, 6.314], [4.808, 2.563, 9.58], [7.131, 0.836, 8.356], [8.353, 1.025, 5.6], [3.23, 6.439, 3.83], [7.387, 3.69, 7.123]]}}, "run_times": ["melt and quench on the learned potential PET-MAD-S 1.6 (with VASP's single points, to correct its pressure), 6 runs (98 atoms): 2,209 to 4,797 s each on 16 vCPUs (AMD EPYC, Intel Xeon).", "r²SCAN+rVV10 relaxation in VASP, 6 runs (98 atoms): 593 to 2,502 s each on 16 vCPUs (AMD EPYC, Intel Xeon).", "r²SCAN response to a field in VASP, 4 runs (98 atoms): 1,308 to 2,174 s each on 16 vCPUs (Intel Xeon).", "r²SCAN response to a field in VASP (again, by damped steps, as the Born charges had missed their sum rule) (98 atoms): 4,271 s on 16 vCPUs (AMD EPYC).", "r²SCAN+rVV10 force constants in VASP, 4 runs (98 atoms): 1,142 to 1,398 s each on 16 vCPUs (AMD EPYC, Intel Xeon).", "r²SCAN+rVV10 elastic constants in VASP, 6 runs (98 atoms): 1,783 to 3,268 s each on 16 vCPUs (AMD EPYC, Intel Xeon).", "HSE06 levels in VASP, 4 runs (98 atoms): 398 to 464 s each on 16 vCPUs (AMD EPYC, Intel Xeon).", "r²SCAN optical spectrum in VASP, 4 runs (98 atoms): 1,071 to 2,852 s each on 16 vCPUs (AMD EPYC, Intel Xeon)."]}